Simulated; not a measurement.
{"property": "charge levels of a point defect", "host": "α-Al₂O₃", "formula": "Al2O3", "space_group": "R-3c", "defect": "Hf on a site of Al", "symbol": "Hf_Al", "method": "The defects' values and the gaps are calculated by DFT, and not measured. The main ones are the hybrid HSE06's, with PBE0's and r²SCAN's beside them where those were obtained. The program is the DFT code, a plane-wave PAW code, at 420 eV, with one mean-value k-point in each supercell. In every functional the cell is held at r²SCAN's lattice, and the host's sites and the distances between them are r²SCAN's. At each charge r²SCAN relaxed many starts in the small cell (sites, bonds made or broken, spins and random moves), and the best of those in the main cell. HSE06 then relaxed the best few at the charges that might be stable, with further starts where a carrier might settle on one atom. PBE0, whose gap is wider, relaxed HSE06's lowest states again. Charged cells have Kumagai and Oba's correction (Phys. Rev. B 89, 195205), by our own code, with the static permittivity. Band edges are the perfect crystal's in the same functional, a hybrid's from a coarse mesh plus r²SCAN's change to a fine one, and they aren't shifted to the measured gap. As a check of the size, r²SCAN's lowest structures were relaxed again in the large cell. There is no spin–orbit coupling, dispersion term or vibrational energy. Each run's spin is collinear and fixed. Open shells with no net spin were tried only on dangling bonds in a covalent crystal, or where some moments had turned over by themselves. Holes on separate anions were mostly tried only with parallel spins, so their net spin is undecided.", "known_error": "Against 60 measured levels of pairs, most of them in Si and none a deep one in an oxide, this method's HSE06 missed by 0.09 eV on average and by at most 0.42, so close levels or spins may be in the wrong order, and 14 of the 60 came out metastable or at or beyond a band's edge. Against 18 measured binding energies HSE06 missed by 0.21 eV on average and by at most 0.74, nearly always binding too strongly. Other functionals' values weren't checked against measurements. Levels in wide-gap oxides and nitrides are probably less sure, since they move with the share of exact exchange. The large cell moved about 95% of r²SCAN's levels and bindings by 0.09 eV or less, though it tends to move a layered host's further. Searching 61 defects again, with three times the random moves, found a lower state in HSE06 for 5 of them, by 0.2 to 0.5 eV, and at 7 of 183 stable charges.", "definitions": "Each charge has the lowest sites, shape and spin that were found for it, so a level may join states on unlike sites. Levels are thermodynamic. Stable charges, structures and unlabelled values are HSE06's. A level at or just beyond an edge is of a localised state, and may lie inside the real gap, above all where HSE06's is too narrow. Another functional's values are for the same charges, from its own valence band, and may lie outside its own gap. They're left out where no such state was obtained in it, or its lowest isn't counted. A state isn't counted if a carrier has over 30% of its weight spread on the far half of the atoms, so shallow, hydrogen-like levels are missing, and such a donor or acceptor shows as charged across the gap. Nor is one in which the host breaks down at an extreme charge, by joining its anions with more holes than the parts bring or by further atoms leaving their sites, though most that have a milder charge's shape do count, as do most pairs with v_O at +2. Such states weren't searched in full. A state's energy is its cell's less the perfect cell's, with its electrons exchanged at the valence band's top and no reservoir for its atoms. Its nearest atoms are in Å from its middle. An atom's moment is the spin in its share of the cell, which can be a neighbour's dangling bond's. A small v is a vacancy.", "notes_with_values_in_HSE06_unless_they_name_another_method": ["Some of these results are doubtful; see the notes after them."], "band_gap_eV": {"HSE06": 8.11, "PBE0": 8.86, "r2SCAN": 7.14}, "stable_charges_in_HSE06": [1, 0, -1, -2], "charge_transition_levels": [{"transition": "(+1/0)", "above_valence_band_eV": {"HSE06": 6.77, "PBE0": 7.17, "r2SCAN": 5.95, "r2SCAN_in_the_large_cell": 5.94}, "below_conduction_band_in_HSE06_eV": 1.33}, {"transition": "(0/-1)", "above_valence_band_eV": {"HSE06": 7.43, "PBE0": 7.82, "r2SCAN": 6.73, "r2SCAN_in_the_large_cell": 6.71}, "below_conduction_band_in_HSE06_eV": 0.67}, {"transition": "(-1/-2)", "above_valence_band_eV": {"HSE06": 7.98, "PBE0": 8.37, "r2SCAN": 7.19, "r2SCAN_in_the_large_cell": 7.16}, "below_conduction_band_in_HSE06_eV": 0.13}], "states": [{"method": "HSE06", "charge": 1, "stable_for_fermi_levels_eV": [0.0, 6.77], "net_spin_μB": 0, "structure": "One Hf lies on a 6-fold site of Al, with 6 O at 1.97 to 2.11 Å.", "energy_eV": {"HSE06": -15187.065}, "of_which_Kumagai_Oba_correction_eV": 0.391, "nearest_atoms": ["Hf 0.00 0.00 0.00", "O 1.82 -0.10 0.76", "O -1.00 -1.52 0.76", "O -0.82 1.63 0.76", "O 0.79 -1.28 -1.49", "O -1.50 -0.04 -1.49", "O 0.72 1.32 -1.49"]}, {"method": "HSE06", "charge": 0, "stable_for_fermi_levels_eV": [6.77, 7.43], "net_spin_μB": 1, "structure": "One Hf lies on a 6-fold site of Al, with 6 O at 2.02 to 2.18 Å. Its largest moments, in μB, are 0.60 on Hf.", "energy_eV": {"HSE06": -15180.292}, "of_which_Kumagai_Oba_correction_eV": 0, "nearest_atoms": ["Hf 0.00 0.00 0.00", "O 1.89 -0.12 0.70", "O -1.05 -1.58 0.70", "O -0.85 1.70 0.70", "O 0.74 1.36 -1.53", "O -1.55 -0.04 -1.53", "O 0.81 -1.32 -1.53"]}, {"method": "HSE06", "charge": -1, "stable_for_fermi_levels_eV": [7.43, 7.98], "net_spin_μB": 0, "structure": "One Hf lies on a 6-fold site of Al, with 6 O at 2.03 to 2.22 Å. Of the host's other atoms, these have drawn apart: O–Al from 1.97 to 2.80 Å, Al–O from 1.97 to 2.80 Å and Al–O from 1.97 to 2.80 Å.", "energy_eV": {"HSE06": -15172.86}, "of_which_Kumagai_Oba_correction_eV": -0.076, "nearest_atoms": ["Hf 0.00 0.00 0.00", "O -0.88 1.74 0.56", "O 1.95 -0.10 0.56", "O -1.06 -1.63 0.56", "O 0.74 1.34 -1.60", "O 0.79 -1.31 -1.60", "O -1.53 -0.03 -1.60", "Al 0.00 0.00 2.66"], "next_state_found": {"method": "HSE06", "higher_by_eV": {"HSE06": 0.08}, "net_spin_μB": 0, "structure": "One Hf lies 0.40 Å from a 6-fold site of Al, with 6 O at 2.04 to 2.19 Å and 1 Al at 2.56 Å. Of the host's other atoms, these have drawn apart: O–Al from 1.97 to 2.61 Å, Al–O from 1.97 to 2.61 Å and Al–O from 1.97 to 2.61 Å."}}, {"method": "HSE06", "charge": -2, "stable_for_fermi_levels_eV": [7.98, 8.11], "net_spin_μB": 1, "structure": "One Hf lies on a 6-fold site of Al, with 6 O at 2.05 to 2.28 Å and 1 Al at 2.63 Å. Of the host's other atoms, these have drawn together: Al–Al from 3.50 to 2.87 Å. Of the host's other atoms, these have drawn apart: O–Al from 1.97 to 2.88 Å, Al–O from 1.97 to 2.87 Å and Al–O from 1.97 to 2.78 Å. Its largest moments, in μB, are 0.50 on Hf.", "energy_eV": {"HSE06": -15164.883}, "of_which_Kumagai_Oba_correction_eV": 0.188, "nearest_atoms": ["Hf 0.00 0.00 0.00", "O -1.23 -1.57 0.45", "O 2.01 0.02 0.55", "O -0.85 1.82 0.61", "O 0.82 -1.24 -1.63", "O -1.53 0.06 -1.65", "O 0.76 1.42 -1.62", "Al 0.01 0.01 2.63"]}], "search": {"charges_tried": [-3, -2, -1, 0, 1], "r2SCAN_relaxations_in_the_small_cell": 309, "r2SCAN_relaxations_in_the_main_cell": 23, "HSE06_relaxations": 9}, "host_crystal": {"lattice": "relaxed in r²SCAN", "primitive_cell_Å": ["-4.7587 0.0000 0.0000", "2.3794 -4.1212 0.0000", "-2.3794 1.3737 4.3315"], "atoms_Å": ["Al -4.7587 0.0000 1.9243", "Al 0.0000 -2.7474 2.4072", "Al -2.3794 -1.3737 0.2415", "Al -2.3794 -1.3737 4.0901", "O -3.3008 0.0000 3.2487", "O -1.4579 -2.7474 1.0829", "O -3.1083 -2.8586 3.2487", "O -1.6504 0.1112 1.0829", "O -0.7289 -1.2626 3.2487", "O -4.0298 -1.4849 1.0829"], "static_permittivity_in_r2SCAN_xx_yy_zz": [9.3, 9.3, 11.3], "supercells": {"small": {"atoms": 80, "nearest_image_Å": 9.5}, "main": {"atoms": 190, "nearest_image_Å": 12.7, "matrix": [[-2, -3, -1], [0, 2, -1], [3, 0, -1]], "k_point": [0.23, -0.23, -0.25]}, "large": {"atoms": 380, "nearest_image_Å": 16.1}}}, "notes_on_the_results": {"notes_with_values_in_HSE06_unless_they_name_another_method": ["Hf_Al(-2) has more electrons than such parts usually hold, near the conduction band, so some may be the host's own.", "Hf_Al(-3) has a state in which atoms of the host have left their sites to take the further electrons, which isn't counted. It would lie under the more positive charges for a Fermi level above 7.97 eV."]}, "run_times": ["search of many r²SCAN relaxations, four at a time, in the small cell, 5 runs (80 atoms): 354 to 1,243 s each on 16 vCPUs (AMD EPYC).", "r²SCAN relaxation, in the main cell, 24 runs: 32 to 283 s each on 8 vCPUs (AMD EPYC).", "HSE06 band edges, in the primitive cell (10 atoms): 9 s on 32 vCPUs (AMD EPYC).", "r²SCAN band edges, in the primitive cell, 2 runs (10 atoms): 8 to 29 s each on 32 vCPUs (AMD EPYC).", "HSE06 relaxation, in the main cell, 10 runs: 5 to 21 s each on one H100.", "r²SCAN relaxation, in the large cell: 32 s on 32 vCPUs (AMD EPYC).", "r²SCAN relaxation, in the large cell, 4 runs: 5 to 11 s each on one H100.", "PBE0 relaxation, in the main cell, 5 runs: 5 to 9 s each on one H100.", "PBE0 band edges, in the primitive cell (10 atoms): 10 s on 32 vCPUs (AMD EPYC)."]}